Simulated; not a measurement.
{"formula": "Ag2Zn3Al", "space_group": "C2/c", "property": "plasma frequency and Fermi velocity", "method": {"name": "r²SCAN", "program": "The DFT code and BoltzTraP2 26.3.1", "known_error": "In our tests on 28 metals, its plasma frequencies missed the measured ones by 13% in the median and were mostly too high, most of all in the magnets Fe and FeSn, at 1.7 and 2.6 times the measured."}, "notes": ["BoltzTraP2 interpolated the bands from 6343 irreducible k-points. The sums over the Fermi surface are at 300 K, without spin–orbit coupling. The plasma frequency is Drude's, unscreened. All electrons are taken to have one mean free path λ, which isn't calculated. Correlations that make electrons heavier are left out."], "values": {"plasma_frequency_eV": 7.12, "rms_fermi_velocity_1e5_m_per_s": 11.0, "resistivity_times_mean_free_path_1e-16_ohm_m2": 11.3, "lowest_plasma_frequency_eV": 6.66, "highest_plasma_frequency_eV": 7.8, "resistivity_times_mean_free_path_along_best_axis_1e-16_ohm_m2": 9.41, "resistivity_times_mean_free_path_along_worst_axis_1e-16_ohm_m2": 12.7}, "structure": {"cell": {"a": 13.393, "b": 5.528, "c": 4.999, "beta": 90}, "sites": [["Ag", "8f", 0.1639, 0.127, 0.4033], ["Zn", "4e", 0, 0.3849, 0.25], ["Zn", "8f", 0.1656, 0.3777, 0.9143], ["Al", "4e", 0, 0.87, 0.25]], "relaxed_in": "r²SCAN", "starting_structure": "a calculated one from the Alexandria database"}, "ground_state": {"method": "r²SCAN", "program": "dft", "energy_above_hull_meV_per_atom": 47, "magnetic_order": "none"}, "notes_on_the_results": {"notes": ["The plasma frequency is 7.80 eV at 32° from [10−1], 6.85 along b and 6.66 at 17° from [101], with a root mean square of 7.12. On their own k-mesh, these sums have 0.25 states per eV and atom at the Fermi level.", "The resistivity times λ is 9.41 × 10⁻¹⁶ Ω m² at 28° from c, 12.3 along b and 12.7 at 8° from [101], with a harmonic mean of 11.3."]}, "run_times": {"this_property": ["r²SCAN single point with band energies, 15 runs (12 atoms, 240 k-points): from 12 s (bands at 116 k-points) to 37 s (bands at 1,057 k-points) on 16 vCPUs (AMD EPYC), summing to 6.6 min.", "BoltzTraP2, band interpolation and Boltzmann transport, 4 runs (12 atoms): from 11 s (5 bands, 116 irreducible k-points) to 34 s (6 bands, 2,263 irreducible k-points) on 4 vCPUs (AMD EPYC), summing to 74 s.", "BoltzTraP2, band interpolation and Boltzmann transport (12 atoms, 6 bands, 6,343 irreducible k-points): 96 s on 32 vCPUs (AMD EPYC).", "Together these used 2.7 vCPU-hours."]}}